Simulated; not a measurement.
{"formula": "Sr2GaMoO6", "space_group": "P2_1/c", "property": "Bader charges", "method": {"name": "r²SCAN+U (U = 2.7 eV on Mo), with Bader's analysis of the density", "program": "our DFT code", "known_error": "In our tests on over 100 crystals, our DFT code's and VASP's mean charges of an element differed by 0.01 e in the median, and by about 0.3 e at most, in perchlorates, where our DFT code's match a calculation with all the electrons."}, "notes": ["Sites are numbered by element in the order of the structure's list, and are given only where an element's atoms differ by 0.05 e or more.", "A Bader charge is not an oxidation state: in a salt it's usually smaller, and in an alloy it also counts how the atoms share the space.", "Our own script averages the atoms' charges, and gives any maximum of the density on a bond between two like atoms of a non-metal or metalloid to those atoms.", "The remaining notes are on the crystal's structure and ground state.", "The crystal's structure is within 0.1 Å of space group C2/m.", "The gap in r²SCAN+U may be too narrow, but a U on Mo or W can also open a gap in a crystal that is really a metal.", "r²SCAN+U can choose the wrong magnetic order, or give one to a crystal that really has none.", "A U can give moments to a compound with one d electron that really has none, as it does the metal SrVO₃, and VO₂, whose ions really pair."], "values": {"mean_charges_e": {"Sr": 1.63, "Ga": 2.04, "Mo": 2.63, "O": -1.32}, "charges_of_unlike_sites_e": {"O1": -1.34, "O2": -1.29, "O3": -1.34}, "mean_basin_volumes_Å3": {"Sr": 15.5, "Ga": 6.7, "Mo": 9.0, "O": 12.4}}, "structure": {"cell": {"a": 5.56, "b": 5.528, "c": 9.641, "beta": 125.19}, "sites": [["Sr", "4e", 0.249, 0.0004, 0.7496], ["Ga", "2a", 0, 0, 0], ["Mo", "2d", 0.5, 0, 0.5], ["O", "4e", 0.2235, 0.253, 0.4773], ["O", "4e", 0.2398, 0.7567, 0.4812], ["O", "4e", 0.2883, -0.0014, 0.2477]], "relaxed_in": "r²SCAN+U (U = 2.7 eV on Mo)", "starting_structure": "a calculated one from the Alexandria database"}, "ground_state": {"method": "r²SCAN+U", "program": "our DFT code", "energy_above_hull_meV_per_atom": 15, "magnetic_order": "ferromagnetic"}, "run_times": {"this_property": ["Our DFT code, r²SCAN+U single point with Bader charges (20 atoms, 192 k-points, spin-polarised): 31 s on 16 vCPUs (AMD EPYC)."]}}